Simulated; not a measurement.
{"formula": "Ti3Cu4In2", "space_group": "P-3m1", "property": "magnetic moments under pressure", "method": {"name": "r²SCAN, from cells of slightly less and more volume with the shape and atoms relaxed, at 0 K", "program": "dft", "known_error": "In our tests of r²SCAN on three strongly magnetic metals, the net moment's fall with pressure was within 12% of the measured one in two of them, but three times too small in YFe₂, and in 29 crystals whose d ln m/d ln V was 1 or more, another meta-GGA found no magnetic order in half, and typically differed by a factor of two in the rest."}, "notes": ["The remaining notes are on the crystal's structure and ground state.", "r²SCAN can give a metal moments that are too large, or that the real one lacks, and can choose the wrong order."], "values": {"log_moment_slope_with_log_volume": 1.86, "hydrostatic_bulk_modulus_GPa": 124}, "structure": {"cell": {"a": 4.385, "c": 8.247}, "sites": [["Ti", "1a", 0, 0, 0], ["Ti", "2d", "1/3", "2/3", 0.4245], ["Cu", "2c", 0, 0, 0.349], ["Cu", "2d", "1/3", "2/3", 0.0972], ["In", "2d", "1/3", "2/3", 0.7765]], "relaxed_in": "r²SCAN", "starting_structure": "a calculated one from the Alexandria database"}, "ground_state": {"method": "r²SCAN", "program": "dft", "energy_above_hull_meV_per_atom": 31, "magnetic_order": "ferromagnetic"}, "notes_on_the_results": {"notes": ["With 2% less and more volume (steps of 0.02 in ln V), and the shape and atoms relaxed, in the same magnetic order, the pressure changes by +2.61 and −2.37 GPa, which is a bulk modulus of 124 GPa. Each 1% of volume changes a by 0.33% and c by 0.35%.", "The integral of the spin density's size, which is 0.34 μB per atom, changes by −3.51% when squeezed and by +3.92% when stretched, so d ln m/d ln V is 1.86. The net moment changes by −0.006 and +0.003 μB per formula unit."]}, "run_times": {"this_property": ["r²SCAN relaxation in a fixed cell, 5 runs (9 atoms, 726 k-points, spin-polarised): from 12 s (1 step) to 22 s (3 steps) on 16 vCPUs (AMD EPYC), summing to 86 s."]}}